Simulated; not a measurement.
{"series": "Ions by the loss of Me from Pt(MeCp)Meₙ, in the gas", "what_changes": "the number of Me ligands, n", "about": "These values are gathered from the members' own records, and the series may have further members that aren't given here. A pair of members is compared in the methods that have both. The methods disagree on it if two put it in opposite orders, each by more than any stated margin, and it's otherwise too close to tell if one is within that margin. Signs are counted likewise. A percentage is null where the mean size is within the margin. Agreement between methods doesn't show that they're right.", "quantities": [{"quantity": "the threshold at 0 K of dissociative attachment, with the electron on what is lost, in eV", "methods_and_checks": ["A threshold is the least energy that an electron has to bring for the parts at rest, with no barrier or resonance calculated, and a negative one means that the step gives out energy. Single points in PySCF, in a triple-zeta basis with diffuse functions (quadruple zeta for CCSD(T)), on ωB97X-D3(BJ) structures, with a shared spin–orbit shift and, unless the value is vertical, zero-point energy. A member may never have been made. Each ion has the lowest form that any start reached. Other isomers weren't searched for, and may lie lower. Thresholds of attachment aren't checked against measurements."], "members": [{"member": "e⁻ + Pt(MeCp)Me → Pt(MeCp) + CH3⁻", "note": "The triplet of Pt(MeCp)Me lies too close to its singlet to be sure of its spin.", "ωB97M-V": 2.85, "PBE0-D3(BJ)": 2.82, "r²SCAN-D4": 2.77, "B2GP-PLYP-D3(BJ)": 2.97, "CCSD(T)": 2.88}, {"member": "e⁻ + Pt(MeCp)Me2 → Pt(MeCp)Me + CH3⁻", "note": "The triplet of Pt(MeCp)Me lies too close to its singlet to be sure of its spin.", "ωB97M-V": 2.53, "PBE0-D3(BJ)": 2.62, "r²SCAN-D4": 2.59, "B2GP-PLYP-D3(BJ)": 2.49}, {"member": "e⁻ + Pt(MeCp)Me3 → Pt(MeCp)Me2 + CH3⁻", "ωB97M-V": 2.16, "PBE0-D3(BJ)": 2.24, "r²SCAN-D4": 2.18, "B2GP-PLYP-D3(BJ)": 2.35}], "agreement": {"margin": 0.05, "all methods": {"on_each_member's_sign": {"agree": 3, "disagree": 0}, "on_each_pair's_order": {"agree": 3, "disagree": 0}}, "PBE0-D3(BJ) against ωB97M-V": {"on_each_member's_sign": {"agree": 3, "disagree": 0}, "on_each_pair's_order": {"agree": 3, "disagree": 0}, "mean_difference": 0.0467, "mean_absolute_difference_as_percent_of_the_mean_size": 2.7, "mean_absolute_difference_in_changes_between_members_as_percent_of_their_mean_size": 17.4}, "r²SCAN-D4 against ωB97M-V": {"on_each_member's_sign": {"agree": 3, "disagree": 0}, "on_each_pair's_order": {"agree": 3, "disagree": 0}, "mean_difference": 0.0, "mean_absolute_difference_as_percent_of_the_mean_size": 2.1, "mean_absolute_difference_in_changes_between_members_as_percent_of_their_mean_size": 20.3}, "B2GP-PLYP-D3(BJ) against ωB97M-V": {"on_each_member's_sign": {"agree": 3, "disagree": 0}, "on_each_pair's_order": {"agree": 3, "disagree": 0}, "mean_difference": 0.09, "mean_absolute_difference_as_percent_of_the_mean_size": 4.6, "mean_absolute_difference_in_changes_between_members_as_percent_of_their_mean_size": 33.3}}}, {"quantity": "the threshold at 0 K of dissociative ionisation, in eV", "methods_and_checks": ["A threshold is the least energy that an electron has to bring for the parts at rest, with no barrier or resonance calculated, and a negative one means that the step gives out energy. Single points in PySCF, in a triple-zeta basis with diffuse functions (quadruple zeta for CCSD(T)), on ωB97X-D3(BJ) structures, with a shared spin–orbit shift and, unless the value is vertical, zero-point energy. A member may never have been made. Each ion has the lowest form that any start reached. Other isomers weren't searched for, and may lie lower. The check that follows covers only the members that are marked as within it. On 16 measured thresholds of dissociative ionisation (of halomethanes, three hydrides and three carbonyls), ωB97M-V is off by a mean of 0.25 eV (2.1%), which passes the limit of 3% that was set beforehand, as do its trends."], "members": [{"member": "e⁻ + Pt(MeCp)Me → Pt(MeCp)⁺ + CH3 + 2 e⁻", "note": "The triplet of Pt(MeCp)Me lies too close to its singlet to be sure of its spin.", "ωB97M-V": 9.59, "PBE0-D3(BJ)": 9.61, "r²SCAN-D4": 9.62, "B2GP-PLYP-D3(BJ)": 9.6, "CCSD(T)": 9.65}, {"member": "e⁻ + Pt(MeCp)Me2 → Pt(MeCp)Me⁺ + CH3 + 2 e⁻", "ωB97M-V": 9.41, "PBE0-D3(BJ)": 9.29, "r²SCAN-D4": 9.2, "B2GP-PLYP-D3(BJ)": 9.32}, {"member": "e⁻ + Pt(MeCp)Me3 → Pt(MeCp)Me2⁺ + CH3 + 2 e⁻", "ωB97M-V": 8.95, "PBE0-D3(BJ)": 8.81, "r²SCAN-D4": 8.66, "B2GP-PLYP-D3(BJ)": 8.84}], "agreement": {"margin": 0.05, "all methods": {"on_each_member's_sign": {"agree": 3, "disagree": 0}, "on_each_pair's_order": {"agree": 3, "disagree": 0}}, "PBE0-D3(BJ) against ωB97M-V": {"on_each_member's_sign": {"agree": 3, "disagree": 0}, "on_each_pair's_order": {"agree": 3, "disagree": 0}, "mean_difference": -0.08, "mean_absolute_difference_as_percent_of_the_mean_size": 1.0, "mean_absolute_difference_in_changes_between_members_as_percent_of_their_mean_size": 25.0}, "r²SCAN-D4 against ωB97M-V": {"on_each_member's_sign": {"agree": 3, "disagree": 0}, "on_each_pair's_order": {"agree": 3, "disagree": 0}, "mean_difference": -0.157, "mean_absolute_difference_as_percent_of_the_mean_size": 1.9, "mean_absolute_difference_in_changes_between_members_as_percent_of_their_mean_size": 50.0}, "B2GP-PLYP-D3(BJ) against ωB97M-V": {"on_each_member's_sign": {"agree": 3, "disagree": 0}, "on_each_pair's_order": {"agree": 3, "disagree": 0}, "mean_difference": -0.0633, "mean_absolute_difference_as_percent_of_the_mean_size": 0.8, "mean_absolute_difference_in_changes_between_members_as_percent_of_their_mean_size": 18.7}}}, {"quantity": "the threshold at 0 K of dissociative attachment, with the electron on what remains, in eV", "methods_and_checks": ["A threshold is the least energy that an electron has to bring for the parts at rest, with no barrier or resonance calculated, and a negative one means that the step gives out energy. Single points in PySCF, in a triple-zeta basis with diffuse functions (quadruple zeta for CCSD(T)), on ωB97X-D3(BJ) structures, with a shared spin–orbit shift and, unless the value is vertical, zero-point energy. A member may never have been made. Each ion has the lowest form that any start reached. Other isomers weren't searched for, and may lie lower. Thresholds of attachment aren't checked against measurements."], "members": [{"member": "e⁻ + Pt(MeCp)Me → Pt(MeCp)⁻ (rearranged) + CH3", "note": "Pt(MeCp)⁻ has 1 stretched or broken Pt–C bond (3.73 Å). So this value isn't comparable with an intact ion's. The triplet of Pt(MeCp)Me lies too close to its singlet to be sure of its spin.", "ωB97M-V": 1.46, "PBE0-D3(BJ)": 1.39, "r²SCAN-D4": 1.31, "B2GP-PLYP-D3(BJ)": 1.32, "CCSD(T)": 1.28}, {"member": "e⁻ + Pt(MeCp)Me2 → Pt(MeCp)Me⁻ (rearranged) + CH3", "note": "Pt(MeCp)Me⁻ has 1 stretched or broken Pt–C bond (3.09 Å). So this value isn't comparable with an intact ion's.", "ωB97M-V": 1.09, "PBE0-D3(BJ)": 1.08, "r²SCAN-D4": 0.94, "B2GP-PLYP-D3(BJ)": 1.09}, {"member": "e⁻ + Pt(MeCp)Me3 → Pt(MeCp)Me2⁻ + CH3", "ωB97M-V": 0.64, "PBE0-D3(BJ)": 0.67, "r²SCAN-D4": 0.55, "B2GP-PLYP-D3(BJ)": 0.67}], "agreement": {"margin": 0.05, "all methods": {"on_each_member's_sign": {"agree": 3, "disagree": 0}, "on_each_pair's_order": {"agree": 3, "disagree": 0}}, "PBE0-D3(BJ) against ωB97M-V": {"on_each_member's_sign": {"agree": 3, "disagree": 0}, "on_each_pair's_order": {"agree": 3, "disagree": 0}, "mean_difference": -0.0167, "mean_absolute_difference_as_percent_of_the_mean_size": 3.4, "mean_absolute_difference_in_changes_between_members_as_percent_of_their_mean_size": 12.2}, "r²SCAN-D4 against ωB97M-V": {"on_each_member's_sign": {"agree": 3, "disagree": 0}, "on_each_pair's_order": {"agree": 3, "disagree": 0}, "mean_difference": -0.13, "mean_absolute_difference_as_percent_of_the_mean_size": 12.2, "mean_absolute_difference_in_changes_between_members_as_percent_of_their_mean_size": 7.3}, "B2GP-PLYP-D3(BJ) against ωB97M-V": {"on_each_member's_sign": {"agree": 3, "disagree": 0}, "on_each_pair's_order": {"agree": 3, "disagree": 0}, "mean_difference": -0.0367, "mean_absolute_difference_as_percent_of_the_mean_size": 5.3, "mean_absolute_difference_in_changes_between_members_as_percent_of_their_mean_size": 20.7}}}]}